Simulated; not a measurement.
{"material": "amorphous SiO₂/largely crystalline HfO₂ with an oxide layer of 50% La and 50% Sm", "family": "dipole layers between amorphous silica and largely crystalline hafnia", "design": {"dopant": "La", "codopant": "Sm", "share": 50}, "added_cations_1e14_per_cm2": {"La": 3.63, "Sm": 3.63}, "method": "Learned potentials made this structure. NEP89 quenched the two films, and PET-MAD relaxed them, and then, with every mass set to 25 u, melted the middle of the stack at 5000 K, held it at 3200 K for 4.5 ps, cooled it to 1400 K in 9 ps and then to 100 K, and relaxed it. r²SCAN in our DFT code at 500 eV (PAW, Γ point, dipole correction) then relaxed it for up to 12 steps, towards 0.12 eV/Å. Atoms tagged 0 stayed where the potentials put them, and those tagged 2 moved as one body. The undoped stacks' and crystalline oxides' values were calculated beforehand in our DFT code, with the same PAW files. A threshold shift is the vacuum step of a blank, which is the same stack with a layer of HfO₂, less this stack's. The learned potential is poor for open 4f shells, so it melted Y in place of Sm, and only the DFT relaxation tells the two apart. There Sm is trivalent, with its 4f electrons held in the core, so their levels are left out of the gap.", "check_against_measurements": "This method missed its check: for six elements, differences between mean shifts were 0.32 V off, where 0.25 was allowed and predicting no change gives 0.44. That supports a large change's direction, and not its size. The other quantities are unchecked. No measured shift was compared for Sm.", "limits": "There is no silicon channel, gate metal or fixed charge, and the layer was put at the interface by hand. The potentials have no explicit long-range electrostatics. PET-MAD's energies favour large dipoles more than r²SCAN's do, so it probably exaggerates differences between layers. The slab's free faces can set its gap. The melt's height is fixed by an assumed volume for each oxide, which the added thickness mostly repeats.", "note": "This is one small glass. Its step scatters from glass to glass by 0.6 to 1.2 V, depending on the layer, so only the mean of many is a prediction. A state's shares are as our DFT code divides it among the atoms, and another division would give other shares.", "caution": "Some of these results are doubtful; see the notes after them.", "zero_of_the_shifts": "The blank only adds HfO₂ to HfO₂, which should shift nothing, yet its vacuum step lies 0.26 ± 0.05 V from that of the stack with no layer, for an unknown cause. So the zero of these shifts is unsure by about that much, and those from the blank were mostly more negative than the measured ones.", "threshold_shift_of_all_cells_V": {"mean": -0.546, "standard_error": 0.072, "cells": 128, "mean_from_the_stack_with_no_layer": -0.282}, "r2SCAN": {"vacuum_step_hafnia_less_silica_eV": -0.682, "slab_gap_eV": 3.922, "highest_filled_state_shares": {"Si": 0.0, "O": 0.95, "Hf": 0.05, "Sm": 0.0, "La": 0.0}, "lowest_empty_state_shares": {"Si": 0.04, "O": 0.53, "Hf": 0.05, "Sm": 0.12, "La": 0.26}, "threshold_shift_V": -1.34, "largest_force_left_eV_per_angstrom": 0.407, "dopants": {"La": {"effective_coordination_number": 5.37, "oxygen_bond_angstrom": 2.427, "share_of_its_oxygens_on_Si": 0.68, "share_of_its_oxygens_on_Hf": 0.16}, "Sm": {"effective_coordination_number": 5.2, "oxygen_bond_angstrom": 2.321, "share_of_its_oxygens_on_Si": 0.65, "share_of_its_oxygens_on_Hf": 0.25}}, "Si_O_Si_bridges": 41, "oxygens_on_one_Si": 15, "O_O_bonds": 0}, "structure_from_the_learned_potentials": {"cell_angstrom": [10.5, 10.5, 30.0], "elements": "Si O Si O Si O Si Si O O O Si O Si O O O Si O O O O Si O Si O O O O Si O O O O O O Si Si Si Si Si O O O O O Si O O O O O O O O O Si O O O Si Si O O O Si O Si O O Si Si O O Hf Hf O O Hf O Hf O O O O Hf Hf O Hf O Hf O O Hf O O O O O Hf O Hf O O O O Hf O O O O Hf O O Hf O O Hf Hf O O Hf O Hf Hf O Hf O O O Hf O O O Hf O O O O O O Hf Hf O O O Sm O O Sm O O La La Sm O La O O Sm La O O O", "tags": "01010000111111011111110110011001001011101000011110000010000101001101001012122112212112211222111221112121111122121111221112221212122122122212122211111111111111111111", "positions_angstrom": [[3.743, 9.258, 7.526], [6.669, 2.734, 11.91], [0.996, 9.025, 6.684], [3.677, 1.874, 11.19], [5.669, 6.847, 7.692], [3.729, 0.395, 7.739], [1.188, 6.043, 6.365], [9.689, 3.949, 6.133], [7.473, 3.048, 14.346], [4.889, 7.969, 13.513], [8.061, 7.206, 11.325], [8.696, 0.693, 9.444], [8.653, 9.615, 9.719], [1.378, 3.939, 11.073], [6.398, 7.084, 9.117], [10.14, 7.862, 12.629], [4.062, 6.864, 18.584], [6.266, 4.255, 11.614], [0.075, 4.508, 10.233], [8.906, 1.25, 10.981], [4.801, 4.282, 10.964], [10.488, 2.808, 14.346], [3.985, 4.706, 6.486], [3.5, 8.04, 15.824], [2.195, 1.104, 11.204], [5.349, 4.508, 5.56], [6.988, 3.467, 7.394], [1.092, 2.318, 11.382], [3.875, 10.184, 14.456], [10.188, 5.199, 8.799], [9.614, 4.097, 7.761], [10.434, 10.182, 13.088], [8.946, 6.193, 9.084], [3.477, 3.138, 6.725], [1.285, 8.615, 10.93], [4.702, 2.614, 8.806], [7.547, 9.276, 16.466], [8.854, 6.9, 12.794], [3.992, 3.148, 10.163], [4.295, 1.884, 7.422], [6.366, 8.619, 13.811], [2.595, 9.152, 6.376], [4.532, 5.652, 7.736], [8.241, 4.316, 5.428], [0.747, 9.041, 8.295], [2.562, 3.889, 9.95], [1.081, 9.105, 12.52], [6.661, 9.935, 12.889], [1.427, 4.623, 12.503], [8.18, 1.117, 6.39], [0.695, 7.567, 6.018], [9.844, 1.242, 8.399], [0.072, 10.287, 6.196], [0.232, 5.026, 5.547], [1.959, 0.336, 9.805], [2.716, 5.594, 5.961], [6.854, 4.629, 6.242], [5.634, 1.477, 6.609], [7.288, 1.22, 8.801], [6.444, 5.124, 12.997], [9.772, 1.103, 6.748], [6.444, 4.339, 14.451], [5.046, 8.304, 7.189], [3.22, 8.6, 8.919], [7.284, 4.91, 10.533], [7.629, 6.402, 9.96], [6.85, 6.189, 6.752], [1.795, 9.229, 9.522], [0.929, 5.877, 7.976], [10.278, 2.436, 5.949], [3.562, 8.603, 14.276], [7.044, 1.832, 7.304], [7.011, 8.588, 20.467], [3.006, 3.031, 22.559], [5.596, 8.225, 19.1], [1.758, 6.523, 24.146], [5.861, 4.778, 24.57], [6.282, 9.093, 15.373], [3.078, 9.996, 20.399], [0.611, 4.774, 24.572], [1.758, 3.026, 24.146], [4.075, 1.225, 20.869], [8.256, 3.025, 22.56], [6.557, 9.52, 17.78], [4.818, 3.08, 18.42], [9.67, 8.273, 23.041], [7.008, 3.026, 24.146], [5.665, 1.53, 15.975], [5.123, 3.023, 20.313], [0.614, 8.274, 24.566], [4.42, 8.278, 23.041], [5.535, 10.027, 22.756], [1.75, 5.76, 19.007], [8.119, 5.998, 17.168], [9.503, 6.733, 18.837], [0.613, 1.276, 24.569], [8.255, 6.529, 22.559], [9.462, 1.24, 20.963], [2.816, 1.463, 16.296], [2.59, 6.79, 17.177], [3.054, 4.779, 24.518], [8.174, 6.661, 20.443], [0.284, 6.522, 22.756], [2.414, 5.084, 16.122], [4.346, 8.192, 20.854], [1.848, 8.15, 20.455], [7.915, 10.483, 20.422], [6.886, 6.64, 18.735], [0.286, 3.026, 22.755], [3.004, 10.025, 22.558], [9.538, 8.079, 20.949], [9.671, 4.774, 23.043], [10.04, 5.236, 16.654], [6.726, 4.266, 20.505], [10.392, 1.194, 18.885], [0.196, 3.069, 19.462], [8.305, 1.279, 24.517], [1.757, 10.024, 24.143], [0.257, 8.446, 19.254], [8.307, 1.617, 18.819], [4.135, 9.681, 18.72], [9.671, 1.276, 23.042], [5.862, 1.276, 24.571], [7.006, 6.527, 24.145], [8.306, 3.123, 20.317], [3.055, 8.276, 24.516], [3.09, 6.476, 20.414], [3.054, 1.278, 24.511], [1.139, 8.047, 17.482], [8.302, 4.777, 24.514], [4.42, 4.777, 23.042], [9.408, 4.946, 20.781], [8.306, 8.276, 24.518], [8.254, 10.027, 22.56], [10.444, 4.85, 18.698], [5.534, 3.026, 22.757], [3.005, 6.526, 22.559], [5.863, 8.279, 24.568], [6.721, 1.588, 20.669], [0.282, 10.025, 22.756], [6.902, 5.155, 15.781], [4.422, 1.276, 23.04], [7.008, 10.026, 24.147], [5.534, 6.528, 22.754], [8.297, 7.861, 16.541], [10.386, 1.647, 16.989], [3.936, 3.259, 16.502], [9.261, 5.454, 13.338], [1.396, 10.436, 19.399], [0.637, 4.831, 14.619], [2.098, 8.314, 13.587], [2.202, 0.025, 12.381], [5.435, 1.462, 13.602], [9.108, 3.025, 12.444], [8.651, 9.616, 11.828], [4.943, 3.725, 14.573], [0.86, 0.821, 15.151], [7.709, 7.699, 13.691], [8.427, 4.242, 18.375], [4.453, 10.395, 16.629], [7.979, 2.23, 16.617], [4.107, 4.783, 20.891], [9.34, 9.85, 18.998], [8.421, 0.02, 15.985]]}, "structure_after_r2SCAN": {"cell_angstrom": [10.5, 10.5, 30.0], "elements": "Si O Si O Si O Si Si O O O Si O Si O O O Si O O O O Si O Si O O O O Si O O O O O O Si Si Si Si Si O O O O O Si O O O O O O O O O Si O O O Si Si O O O Si O Si O O Si Si O O Hf Hf O O Hf O Hf O O O O Hf Hf O Hf O Hf O O Hf O O O O O Hf O Hf O O O O Hf O O O O Hf O O Hf O O Hf Hf O O Hf O Hf Hf O Hf O O O Hf O O O Hf O O O O O O Hf Hf O O O Sm O O Sm O O La La Sm O La O O Sm La O O O", "tags": "01010000111111011111110110011001001011101000011110000010000101001101001012122112212112211222111221112121111122121111221112221212122122122212122211111111111111111111", "positions_angstrom": [[3.743, 9.258, 7.526], [6.511, 2.672, 11.719], [0.996, 9.025, 6.684], [3.624, 1.898, 11.154], [5.669, 6.847, 7.692], [3.729, 0.395, 7.739], [1.188, 6.043, 6.365], [9.689, 3.949, 6.133], [7.494, 2.977, 14.1], [4.861, 7.886, 13.494], [8.028, 7.129, 11.306], [8.686, 0.639, 9.402], [8.614, 9.562, 9.638], [1.377, 3.904, 10.99], [6.398, 7.084, 9.117], [10.144, 7.758, 12.589], [4.008, 6.318, 18.386], [6.189, 4.211, 11.461], [0.042, 4.492, 10.225], [8.881, 1.184, 10.935], [4.706, 4.356, 10.872], [10.416, 2.692, 14.129], [3.985, 4.706, 6.486], [3.44, 7.827, 15.768], [2.16, 1.092, 11.18], [5.349, 4.508, 5.56], [6.988, 3.467, 7.394], [1.052, 2.3, 11.33], [3.796, 10.066, 14.54], [10.188, 5.199, 8.799], [9.614, 4.097, 7.761], [10.444, 10.088, 12.99], [8.946, 6.193, 9.084], [3.477, 3.138, 6.725], [1.304, 8.547, 10.898], [4.702, 2.614, 8.806], [7.513, 9.017, 16.514], [8.82, 6.836, 12.764], [3.942, 3.162, 10.117], [4.295, 1.884, 7.422], [6.319, 8.537, 13.875], [2.595, 9.152, 6.376], [4.532, 5.652, 7.736], [8.241, 4.316, 5.428], [0.747, 9.041, 8.295], [2.495, 3.821, 9.809], [1.039, 8.966, 12.477], [6.574, 9.879, 12.98], [1.576, 4.627, 12.373], [8.18, 1.117, 6.39], [0.695, 7.567, 6.018], [9.844, 1.242, 8.399], [0.072, 10.287, 6.196], [0.232, 5.026, 5.547], [1.93, 0.313, 9.793], [2.716, 5.594, 5.961], [6.854, 4.629, 6.242], [5.634, 1.477, 6.609], [7.288, 1.22, 8.801], [6.482, 5.072, 12.831], [9.772, 1.103, 6.748], [6.415, 4.198, 14.223], [5.046, 8.304, 7.189], [3.22, 8.6, 8.919], [7.244, 4.838, 10.39], [7.611, 6.357, 9.93], [6.85, 6.189, 6.752], [1.797, 9.211, 9.513], [0.929, 5.877, 7.976], [10.278, 2.436, 5.949], [3.537, 8.485, 14.29], [7.044, 1.832, 7.304], [6.853, 8.035, 20.31], [2.821, 2.491, 22.307], [5.46, 7.754, 18.914], [1.572, 5.983, 23.893], [5.675, 4.237, 24.317], [6.186, 8.881, 15.469], [2.916, 9.448, 20.18], [0.426, 4.234, 24.319], [1.573, 2.485, 23.893], [3.914, 0.664, 20.658], [8.07, 2.484, 22.307], [6.604, 9.263, 17.902], [4.556, 2.145, 18.227], [9.484, 7.733, 22.789], [6.822, 2.485, 23.894], [5.833, 1.513, 15.733], [4.958, 2.408, 20.104], [0.428, 7.734, 24.313], [4.235, 7.737, 22.789], [5.349, 9.487, 22.503], [1.624, 5.29, 18.776], [8.05, 5.66, 16.99], [9.381, 6.261, 18.646], [0.427, 0.735, 24.316], [8.069, 5.988, 22.306], [9.275, 0.705, 20.692], [2.974, 1.723, 15.795], [2.526, 6.583, 17.034], [2.868, 4.238, 24.265], [8.02, 6.185, 20.225], [0.098, 5.982, 22.503], [2.45, 4.982, 15.917], [4.207, 7.654, 20.62], [1.732, 7.629, 20.188], [7.754, 9.943, 20.076], [6.757, 6.176, 18.52], [0.1, 2.485, 22.503], [2.819, 9.484, 22.305], [9.378, 7.609, 20.708], [9.485, 4.233, 22.79], [9.917, 4.827, 16.465], [6.53, 3.685, 20.158], [10.286, 0.729, 18.651], [0.066, 2.593, 19.265], [8.119, 0.739, 24.265], [1.571, 9.484, 23.89], [0.115, 7.978, 19.039], [8.252, 1.206, 18.488], [4.004, 9.169, 18.513], [9.485, 0.736, 22.789], [5.677, 0.735, 24.318], [6.821, 5.986, 23.892], [8.148, 2.605, 20.041], [2.869, 7.735, 24.264], [2.967, 5.922, 20.179], [2.869, 0.737, 24.258], [0.921, 7.624, 17.253], [8.116, 4.236, 24.262], [4.235, 4.236, 22.79], [9.233, 4.436, 20.544], [8.12, 7.736, 24.265], [8.069, 9.487, 22.308], [10.322, 4.376, 18.515], [5.348, 2.486, 22.504], [2.82, 5.986, 22.306], [5.678, 7.738, 24.316], [6.571, 1.037, 20.346], [0.096, 9.484, 22.503], [6.689, 4.922, 15.65], [4.237, 0.735, 22.787], [6.823, 9.486, 23.894], [5.348, 5.987, 22.502], [8.193, 7.557, 16.491], [10.526, 1.216, 16.767], [4.159, 3.396, 16.366], [9.231, 5.388, 13.268], [1.26, 9.946, 19.198], [0.669, 4.732, 14.473], [2.086, 8.242, 13.539], [2.224, 0.026, 12.368], [5.23, 1.361, 13.448], [9.008, 3.042, 12.254], [8.561, 9.558, 11.827], [4.908, 3.601, 14.215], [1.111, 0.808, 14.824], [7.691, 7.654, 13.663], [8.313, 3.817, 18.118], [4.51, 10.56, 16.716], [8.194, 1.99, 16.259], [3.943, 4.218, 20.616], [9.23, 9.379, 18.717], [8.357, -0.281, 15.933]]}, "notes_on_the_results": {"known_limit": "Where our DFT code holds a lanthanide's 4f shell in the core, it uses pslibrary's PAW files with an added f projector. That projector was set by agreement with VASP, so a repeat in VASP isn't wholly independent. "}, "run_times": ["melt and quench of 2 cells with the learned potential PET-MAD, 64 runs (164 atoms): 2,513 to 6,662 s each on 4 vCPUs (AMD EPYC, Intel Xeon).", "r²SCAN relaxation in our DFT code, 128 runs (164 atoms): 166 to 1,082 s each on 16 vCPUs (AMD EPYC, Intel Xeon).", "HSE06 single point in our DFT code, 4 runs (164 atoms): 564 to 1,004 s each on 16 vCPUs (AMD EPYC, Intel Xeon)."]}